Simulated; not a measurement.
{"formula": "La6RuIn2", "space_group": "P-62m", "property": "Bader charges", "method": {"name": "r²SCAN, with Bader's analysis of the density", "program": "our DFT code", "known_error": "In our tests on over 100 crystals, our DFT code's and VASP's mean charges of an element differed by 0.01 e in the median, and by about 0.3 e at most, in perchlorates, where our DFT code's match a calculation with all the electrons."}, "notes": ["Sites are numbered by element in the order of the structure's list, and are given only where an element's atoms differ by 0.05 e or more.", "A Bader charge is not an oxidation state: in a salt it's usually smaller, and in an alloy it also counts how the atoms share the space.", "Our own script averages the atoms' charges, and gives any maximum of the density on a bond between two like atoms of a non-metal or metalloid to those atoms."], "caution": "Some of these results are doubtful; see the notes after them.", "values": {"mean_charges_e": null}, "structure": {"cell": {"a": 9.088, "c": 4.009}, "sites": [["La", "3f", 0.402, 0, 0], ["La", "3g", 0.7692, 0, 0.5], ["Ru", "1a", 0, 0, 0], ["In", "2d", "1/3", "2/3", 0.5]], "relaxed_in": "r²SCAN", "starting_structure": "a calculated one from the Alexandria database"}, "ground_state": {"method": "r²SCAN", "program": "our DFT code", "energy_above_hull_meV_per_atom": 57, "magnetic_order": "ferromagnetic", "kind_of_order_is_decided_in_this_method": false}, "notes_on_the_results": {"notes": ["A run for this analysis departs from the ground state's: a moment differs by 0.95 μB. So one of the two isn't converged, or they are in different states. For that reason its figures, which follow, don't count as the crystal's values.", "Bader charges, in e, as each element's mean: La +0.86, Ru −1.93 and In −1.62.", "Where an element's atoms differ, their charges by site are: La1 +0.93 and La2 +0.79.", "The atoms' regions have mean volumes, in Å³, of: La 29.2, Ru 29.8 and In 40.8.", "The remaining notes are on the crystal's structure and ground state.", "The magnetic order is undecided, since the lowest states are too close to rank with confidence. DFT often gives a metal weak moments that the real one lacks, so this one's may not be real.", "In its magnetic order, a distortion shifts atoms by up to 0.03 Å, which is averaged out in the structure that is given."]}, "run_times": {"this_property": ["Our DFT code, r²SCAN single point with Bader charges (9 atoms, 432 k-points, spin-polarised): 10 min on 16 vCPUs (AMD EPYC)."]}}